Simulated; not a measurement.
{"formula": "RuP2", "space_group": "Pnnm", "property": "point defect", "of": {"defect": "Ru vacancy"}, "method": {"name": "r²SCAN supercell at one k-point, searched from several starting structures in PBEsol, corrected for its size, and set against HSE06's band edges", "program": "VASP 6.6.1, with our DFT code for the band edges and the permittivity, and pydefect 0.10.1 for the correction", "known_error": "This sort of defect wasn't checked systematically, but donors' levels deeper than 0.1 eV were 0.4 eV from measured ones on average, and anion vacancies' 0.6 eV; formation energies were 0.5 eV off for Schottky and Frenkel pairs, nearly all in halides, and a like calculation of neutral oxygen vacancies was 0.8 eV off."}, "notes": ["Charges from +4 to −2 were calculated, in a supercell of 48 atoms whose images lie 9.7 Å apart. There, at one mean-value k-point, away from Γ, VASP relaxed 24 defect structures with PBEsol, and then, with r²SCAN, the best at each charge that the defect held. A relaxation stops, often at its first step in the second functional, once it is predicted to gain under 4 meV more in the first or 8 meV in the second, and that gain is counted. One that runs out of steps may have up to 50 meV left. The size correction (after Kumagai and Oba) uses a static permittivity of 26 to 33 by axis."], "caution": "Some of these results are doubtful; see the notes after them.", "values": {"host_band_gap_eV": 1.06, "stable_charges": null, "transition_levels": [{"charges": "+2/+1", "above_valence_band_eV": null, "below_conduction_band_eV": null}], "formation_energy_with_fermi_level_at_valence_band_top_eV": {"+4": 3.48, "+3": 3.08, "+2": 2.84, "+1": null}, "formation_energy_with_fermi_level_in_mid_gap_eV": null, "growth_for_these_energies": {"favours_the_defect": "most", "chemical_potentials_from_elements_at_0_K_eV": {"Ru": -1.36}, "in_equilibrium_with": ["solid RuP₃ from the Materials Project"]}, "opposite_growth": {"chemical_potentials_from_elements_at_0_K_eV": {"Ru": -0.46}, "in_equilibrium_with": ["solid RuP from the Materials Project"], "adds_to_formation_energy_eV": 0.91}}, "structure": {"cell": {"a": 5.116, "b": 5.902, "c": 2.896}, "sites": [["Ru", "2a", 0, 0, 0], ["P", "4g", 0.1628, 0.3736, 0]], "relaxed_in": "r²SCAN", "starting_structure": "a measured one from the Crystallography Open Database"}, "ground_state": {"method": "r²SCAN", "program": "our DFT code", "energy_above_hull_meV_per_atom": 0, "magnetic_order": "none"}, "notes_on_the_results": {"notes": ["Aligned by the mean electrostatic potential, HSE06's valence-band top lies 0.35 eV below r²SCAN's, and its conduction-band bottom 0.07 eV above r²SCAN's, whose gap is 0.63 eV with the supercell's settings. Unless it is said below, a deep level stays put while those edges move, so its depth changes by that edge's shift.", "The level (+2/+1) isn't settled: at a charge of +1, its electron might trap itself in so polar a crystal, and no distortion that would trap it was calculated. Whatever that state's energy, the charges +2 and 0 cross 0.43 eV above the valence-band top and 0.63 eV below the conduction-band bottom.", "At a charge of 0, its 6 nearest P (at first 2.37 Å away) move by up to 0.2 Å outwards and 0.2 Å inwards. At a charge of −1, with one unpaired electron and 56% of the atoms' spin on two P and one Ru, its 6 nearest P (at first 2.37 Å away) move by up to 0.1 Å outwards and 0.2 Å inwards. At a charge of +2, one P atom nearby moves 1.2 Å away from the site, and then has 1 P at 2.06 Å and 2 Ru at 2.25 Å. At a charge of −2, its 6 nearest P (at first 2.37 Å away) move by up to 0.1 Å outwards and 0.2 Å inwards.", "The following capture's numbers are only for information, and aren't settled, since the energy of one of its two charges isn't. At a charge of −1 the defect can capture a hole from the valence-band top, which frees 0.69 eV. The atoms then move, by 0.8 amu^½ Å in mass-weighted distance, and give 0.11 eV to phonons, so the emission peaks at 0.58 eV. Of that relaxation, 0.03 eV is the correction for the cell's size, mostly for the ions' polarisation beyond it. The motion and its forces are only those within the cell. They relax too little within the cell for the phonons' energy to be told from noise, but by a classical estimate the band is 0.18 eV wide at half its height at 300 K. As it came, that energy is 42 meV, for a Huang–Rhys factor of 2.6, which is only for information. The two states' parabolas cross 0.77 eV up, which is the classical barrier to capture without light. Any error in HSE06's gap passes into these energies.", "These further numbers aren't settled. A state at a charge of +1 isn't counted, since a carrier might trap itself more deeply. If it is counted, then by r²SCAN's own states, at +4, +3, +2, +1, 0, −1 and −2, (+2/+1) lies 0.37 eV above the valence-band top, and (+1/0) lies 0.48 eV above the valence-band top.", "Two or more of the vacancy's holes can bond the anions around it in many ways, and the search began from few of those. In our tests on cations' vacancies a wider one lowered some states by over 1 eV, and changed the stable charges of 25 of 38, mostly by adding a positive one low in the gap. So at the charges that hold that many holes the energy may be too high, and a stable charge or a level may be missing or wrong. Whether a charge more negative than +1 is stable isn't known, since that turns on an energy that this method can't give.", "These numbers aren't settled, and are only for information. The charges that came out stable are +2, 0, −1 and −2. With the Fermi level at the valence-band top, the formation energy came out at 3.85 eV or less at a charge of +1, 3.69 eV at 0, 4.38 eV at −1 and 5.39 eV at −2. A bound isn't a run's energy, but that of the next charge with a weakly bound carrier added. Counted from the valence-band top, the runs put the level (+2/0) at 0.43 eV, the level (0/−1) at 0.69 eV and the level (−1/−2) at 1.01 eV. In mid-gap the formation energy came out at 3.69 eV.", "At a charge of +4 and +3, where it isn't stable, the last carriers may be the band's own, which only so small a cell holds near the defect. Only the nearest neighbours are listed, so longer bonds may be left out.", "The remaining notes are on the crystal's structure and ground state.", "At its size, the gap in r²SCAN is typically 20 to 40% too narrow, by our tests, and can be under half the real one."]}, "run_times": {"this_property": ["Our DFT code, r²SCAN single point (6 atoms, 108 k-points): 4 s on 4 vCPUs (AMD EPYC).", "Our DFT code, HSE06 single point with band energies (6 atoms, 250 k-points, bands at 5 k-points): 52 s on 16 vCPUs (AMD EPYC).", "Our DFT code, r²SCAN single point with band energies (6 atoms, 250 k-points, bands at 4 k-points): 5 s on 4 vCPUs (AMD EPYC).", "Our DFT code, r²SCAN DFPT Γ-point phonons, permittivity and Born charges with their ground state (6 atoms, 270 k-points, further k-points of its own for the field's response): 18 s on 16 vCPUs (AMD EPYC).", "pydefect, finite-size charge corrections, 26 runs: 2 to 6 s each on 4 vCPUs, summing to 71 s.", "Its runs, timed or not, include those on the perfect crystal, and any on an element, but not those behind its hull of competing phases."]}}